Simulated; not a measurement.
{"formula": "VPt3", "space_group": "I4/mmm", "property": "relaxed structure and ground state", "method": {"name": "OFR2", "program": "VASP 6.6.1", "in_general": "The crystal is relaxed with density functional theory in VASP, a plane-wave PAW code, using OFR2, a meta-GGA functional that takes the density's Laplacian in place of the orbitals' kinetic energy, with spin. DFT starts from a learned potential's guess (PET-MAD or PET-OMat) where that lies near the starting structure, and from the starting structure too where the guess goes far. A few collinear magnetic orders are tried wherever a moment survives, and the relaxation keeps the starting symmetry unless such an order lowers it. All this is at 0 K, for perfectly ordered crystals, without zero-point energy, spin–orbit coupling, a Hubbard U or long-range dispersion forces. VASP gives the energies, forces and stresses, and our own optimiser moves the atoms and the cell, with the stress corrected for the finite cutoff. In our tests 14 of 17 magnets with up to four atoms gave a result, for 4 to 38 core-hours each, and most larger ones hadn't after three hours on 16 CPUs. Its stress missed its energy's slope by enough to move the volumes of elemental H, Mn and Fe by 4 to 5%, and its forces on Zr were noisy by up to 0.08 eV/Å. Two elements that it doesn't take here converged in it to energies that seem too low by over 0.1 eV per atom, and a compound could do the same.", "caveats": ["In our tests this functional took one or more elements, which it isn't run on, to energies that seem too low by over 0.1 eV per atom. A compound could do the same."]}, "values": {"volume_Å3_per_atom": 14.51, "density_g_per_cm3": 18.2, "formation_energy_eV_per_atom": -0.491, "band_gap_eV": 0.0, "magnetic_order": "ferromagnetic", "net_spin_moment_μB_per_formula_unit": 0.89, "largest_atomic_spin_moment_μB": 0.95}, "structure": {"cell": {"a": 3.842, "c": 7.862}, "sites": [["V", "2a", 0, 0, 0], ["Pt", "2b", 0, 0, 0.5], ["Pt", "4d", 0, 0.5, 0.25]], "relaxed_in": "OFR2", "starting_structure": "a measured one from the Crystallography Open Database", "before_relaxation": {"space_group": "I4/mmm", "cell": {"a": 3.861, "c": 7.824}, "sites": [["V", "2a", 0, 0, 0], ["Pt", "2b", 0, 0, 0.5], ["Pt", "4d", 0, 0.5, 0.25]]}}, "measured": ["Measured at an unlisted temperature: a = 3.861 Å and c = 7.824 Å (Dwight et al., Acta Crystallographica 14, 75, 1961; COD 2311011). The relaxed volume is 0.5% smaller."], "notes_on_the_results": {"notes": ["Relaxed VPt₃: space group I4/mmm, 4 atoms in the primitive cell, 14.51 Å³ per atom, 18.20 g/cm³", "Neighbours: V has 12 Pt (4 at 2.72 and 8 at 2.75 Å) [cuboctahedron]. Pt1 has 4 V at 2.72 Å and 8 Pt at 2.75 Å [cuboctahedron]. Pt2 has 8 Pt (4 at 2.72 and 4 at 2.75 Å) and 4 V at 2.75 Å [cuboctahedron]. The shortest V–V distance is 3.84 Å.", "Formation energy: −0.491 eV per atom, from bcc V (space group Im-3m) and fcc Pt (space group Fm-3m).", "Magnetism: undecided, since the lowest states are too close to rank with confidence. One has opposed spins and no net moment, and the results here are for another, which is ferromagnetic, with a net moment of 0.89 μB per formula unit (μ₀M = 0.178 T). The moments within atomic spheres, whose radii are about 0.4 of each atom's shortest bond and so grow with it, are V 0.95, Pt1 −0.06, Pt2 −0.05 μB.", "This is the lowest state found from six collinear starts. On the structure relaxed from parallel spins, rougher runs with fewer k-points give the states these energies in meV per V, by the share of V–V pairs that are opposed: parallel, 0; all at 4.78 Å, +8.5; no moments, +42. With each relaxed and with the full k-points, the best other state lies 3.9 meV per V higher.", "Band gap (OFR2): none, so it is a metal. The density of states at the Fermi level, averaged over about 0.1 eV, is 0.81 per eV per atom. Its spin polarisation is 34%, in favour of the majority spin."]}, "run_times": {"this_calculation": ["The learned potential PET-OMat, first guess at the structure, which DFT may not use (4 atoms): 9 s on 4 vCPUs (Intel Xeon).", "VASP, OFR2 single point, 8 runs (light settings): from 67 s (4 atoms, 75 k-points, spin-polarised) to 7.2 min (8 atoms, 196 k-points, spin-polarised) on 4 vCPUs, summing to 23 min.", "VASP, OFR2 single point, 6 runs (spin-polarised): from 3.9 min (8 atoms, 216 k-points, light settings) to 10 min (16 atoms, 128 k-points, light settings) on 16 vCPUs (AMD EPYC), summing to 42 min.", "The learned potential PET-OMat, finite-difference Hessian to precondition DFT's relaxation, 5 runs: from 7 s to 11 s (both of those: 4 atoms) on 4 vCPUs (Intel Xeon), summing to 44 s.", "VASP, OFR2 relaxation, 5 runs (3 steps): from 3.4 min (4 atoms, 400 k-points, spin-polarised) to 20 min (8 atoms, 384 k-points, spin-polarised) on 16 vCPUs, summing to 44 min.", "VASP, OFR2 single point with band energies (4 atoms, 2,000 k-points, bands at 199 k-points, spin-polarised): 4.9 min on 16 vCPUs (AMD EPYC).", "Together these used 26 vCPU-hours."]}}